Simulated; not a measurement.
{"formula": "Zr2Au3", "space_group": "I4/mmm", "property": "electric field gradients and quadrupole couplings", "method": {"name": "r²SCAN", "program": "dft", "known_error": "These runs use the DFT code's usual PAW data, as the ground state did."}, "notes": ["The gradients are for atoms at rest. Vzz is the tensor's principal value of largest size. A coupling is the size of eQVzz/h, for the isotope's tabulated quadrupole moment Q (Stone, IAEA, INDC(NDS)-0833, 2021). A site's number counts its element's sites in the structure's order.", "Spin–orbit coupling is left out, which can move the gradients at and beside Au. In our tests it moved some heavy elements' by next to nothing, and Bi's in Bi₂Se₃ by over half.", "The gradients are those of the magnetic state, whose order, uneven filling of the orbitals or slight distortion can give a site a gradient or an asymmetry that the structure's symmetry forbids. Where it makes a site's atoms differ, the largest is given. An NQR line leaves out the hyperfine field of that order, which would split it."], "caution": "Some of these results are doubtful; see the notes after them.", "structure": {"cell": {"a": 3.533, "c": 15.464}, "sites": [["Zr", "4e", 0, 0, 0.393], ["Au", "2a", 0, 0, 0], ["Au", "4e", 0, 0, 0.2008]], "relaxed_in": "r²SCAN", "starting_structure": "a calculated one from the Alexandria database"}, "values": {"sites": {"Zr": {"Vzz_1e21_V_per_m2": -0.27, "asymmetry": 0.0, "isotope": "91Zr", "quadrupole_coupling_size_MHz": 1.14, "highest_NQR_line_MHz": 0.343}, "Au1": {"Vzz_1e21_V_per_m2": -2.26, "asymmetry": 0.0, "Vzz_axis": "along c (towards a neighbouring Au)", "isotope": "197Au", "quadrupole_coupling_size_MHz": 29.9, "highest_NQR_line_MHz": 15.0}, "Au2": {"Vzz_1e21_V_per_m2": -8.07, "asymmetry": 0.0, "Vzz_axis": "along c (along its bonds to Au and Zr)", "isotope": "197Au", "quadrupole_coupling_size_MHz": 107, "highest_NQR_line_MHz": 53.4}}}, "ground_state": {"method": "r²SCAN", "program": "dft", "energy_above_hull_meV_per_atom": 64, "magnetic_order": "antiferromagnetic", "kind_of_order_is_decided_in_this_method": false}, "notes_on_the_results": {"notes": ["At Au1, a coarser mesh of k-points changes the gradient by 13%.", "By Löwdin's projections in the DFT code, Au1's d orbitals hold 9.57 electrons, and dxy + dx²−y² − (dxz + dyz)/2 − dz² is −0.04, with z along the axis of Vzz; Au2's d orbitals hold 9.56 electrons, and dxy + dx²−y² − (dxz + dyz)/2 − dz² is +0.04, with z along the axis of Vzz. These counts move charge from anions to cations, so they compare only between sites with like neighbours, and to about 0.03 electron. A positive imbalance makes Vzz more positive, but uneven p orbitals, which aren't counted, often outweigh it.", "The gradient at Au1 and Au2 is less sure than the known error says. Those of linear gold(I) were 11 to 38% too small, and those of square-planar gold(III) up to 1.9 mm/s off, most of all where the measured one is near zero.", "At Zr, a coarser mesh of k-points may change the gradient by up to a quarter, or by 0.04 × 10²¹ V/m² where it is small.", "The remaining notes are on the crystal's structure and ground state.", "The magnetic order is undecided, since the lowest states are too close to rank with confidence. DFT often gives a metal weak moments that the real one lacks, so this one's may not be real."]}, "run_times": {"this_property": ["r²SCAN single point with electric field gradients (10 atoms, 2,166 k-points, spin-polarised): 2.1 min on 16 vCPUs (Intel Xeon).", "r²SCAN single point with electric field gradients on a coarser k-mesh as a check (10 atoms, 972 k-points, spin-polarised): 5.6 min on 4 vCPUs (Intel Xeon).", "r²SCAN single point (10 atoms, 512 k-points, spin-polarised): 52 s on 16 vCPUs (Intel Xeon).", "Together these used 70 vCPU-minutes."]}}